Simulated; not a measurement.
{"formula": "NbVF6", "space_group": "Fm-3m", "property": "altermagnetism and spin splitting", "method": {"name": "r²SCAN+U (U = 1 eV on V)", "program": "dft", "known_error": "Its classing of a given order agreed with a second analysis for all 137 antiferromagnets in our tests, so it is as sure as the calculated order and structure."}, "notes": ["These values belong to the calculated collinear order, which may well not be the real one, and another order would have others.", "The remaining notes are on the crystal's structure and ground state.", "r²SCAN+U can choose the wrong magnetic order, or give one to a crystal that really has none."], "caution": "The crystal's structure or ground state is in some doubt; see the notes after the results.", "structure": {"cell": {"a": 8.072}, "sites": [["Nb", "4a", 0, 0, 0], ["V", "4b", 0.5, 0.5, 0.5], ["F", "24e", 0.2462, 0, 0]], "relaxed_in": "r²SCAN+U (U = 1 eV on V)", "starting_structure": "a calculated one from the Materials Cloud three-dimensional crystals database, as copied in the data set Massive Atomic Diversity"}, "values": {"is_altermagnet": false, "largest_spin_moment_within_a_sphere_μB": 2.18}, "ground_state": {"method": "r²SCAN+U", "program": "dft", "energy_above_hull_meV_per_atom": 11, "magnetic_order": "antiferromagnetic"}, "notes_on_the_results": {"notes": ["In the calculated order, spins are opposed in 2/3 of the Nb–V pairs at 4.04 Å and in 2/3 of the Nb–Nb pairs at 5.71 Å. The real crystal's pattern can be another.", "It isn't an altermagnet, since a translation takes one spin's atoms to the other's, which makes the two spins' bands the same at every k-point. None of the orders that were searched is one.", "The remaining notes are on the crystal's structure and ground state.", "Another structure of this formula, one from the Materials Project in space group R-3, lies 5 meV per atom below the crystal.", "In its magnetic order, a distortion strains the crystal by up to 0.7% and shifts atoms by up to 0.03 Å, which is averaged out in the structure that is given.", "The crystal has moments on Nb, which has no U, and in our tests on such compounds the gap in r²SCAN+U was typically a third of HSE06's."]}}